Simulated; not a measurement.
{"material": "amorphous SiO₂/largely crystalline HfO₂ with an oxide layer of 75% V and 25% Y", "family": "dipole layers between amorphous silica and largely crystalline hafnia", "design": {"dopant": "V", "codopant": "Y", "share": 25}, "added_cations_1e14_per_cm2": {"V": 5.44, "Y": 1.81}, "method": "Learned potentials made this structure. NEP89 quenched the two films, and PET-MAD relaxed them, and then, with every mass set to 25 u, melted the middle of the stack at 5000 K, held it at 3200 K for 4.5 ps, cooled it to 1400 K in 9 ps and then to 100 K, and relaxed it. r²SCAN at 500 eV (PAW, Γ point, dipole correction) then relaxed it for up to 12 steps, towards 0.12 eV/Å. Atoms tagged 0 stayed where the potentials put them, and those tagged 2 moved as one body. The undoped stacks' and crystalline oxides' values were calculated beforehand in the DFT code, with the same PAW files. A threshold shift is the vacuum step of a blank, which is the same stack with a layer of HfO₂, less this stack's.", "check_against_measurements": "This method missed its check: for six elements, differences between mean shifts were 0.32 V off, where 0.25 was allowed and predicting no change gives 0.44. That supports a large change's direction, and not its size. The other quantities are unchecked. No measured shift was compared for V. Measured with Y alone, in other stacks: −0.14 V for 0.1 nm of its oxide, and −0.22 V for 0.7 nm (Zheng et al., IEEE Transactions on Electron Devices, 2022).", "limits": "There is no silicon channel, gate metal or fixed charge, and the layer was put at the interface by hand. The potentials have no explicit long-range electrostatics. PET-MAD's energies favour large dipoles more than r²SCAN's do, so it probably exaggerates differences between layers. The slab's free faces can set its gap. The melt's height is fixed by an assumed volume for each oxide, which the added thickness mostly repeats.", "note": "This is one small glass. Its step scatters from glass to glass by 0.6 to 1.2 V, depending on the layer, so only the mean of many is a prediction. A state's shares are as the DFT code divides it among the atoms, and another division would give other shares.", "zero_of_the_shifts": "The blank only adds HfO₂ to HfO₂, which should shift nothing, yet its vacuum step lies 0.26 ± 0.05 V from that of the stack with no layer, for an unknown cause. So the zero of these shifts is unsure by about that much, and those from the blank were mostly more negative than the measured ones.", "threshold_shift_of_all_cells_V": {"mean": -0.318, "standard_error": 0.074, "cells": 126, "mean_from_the_stack_with_no_layer": -0.05}, "r2SCAN": {"vacuum_step_hafnia_less_silica_eV": -1.251, "slab_gap_eV": 2.01, "highest_filled_state_shares": {"O": 0.95, "Si": 0.0, "Hf": 0.05, "Y": 0.0, "V": 0.0}, "lowest_empty_state_shares": {"O": 0.24, "Si": 0.0, "Hf": 0.01, "Y": 0.0, "V": 0.74}, "threshold_shift_V": -0.444, "largest_force_left_eV_per_angstrom": 0.104, "dopants": {"V": {"effective_coordination_number": 3.75, "oxygen_bond_angstrom": 1.712, "share_of_its_oxygens_on_Si": 0.27, "share_of_its_oxygens_on_Hf": 0.41}, "Y": {"effective_coordination_number": 5.15, "oxygen_bond_angstrom": 2.275, "share_of_its_oxygens_on_Si": 0.3, "share_of_its_oxygens_on_Hf": 0.3}}, "Si_O_Si_bridges": 43, "oxygens_on_one_Si": 10, "O_O_bonds": 0}, "structure_from_the_learned_potentials": {"cell_angstrom": [10.5, 10.5, 30.0], "elements": "O O O O O Si Si O O O O O O O Si O O Si O O O Si Si Si Si O O Si O O O Si O Si O O O O O O O Si O O O Si O Si O O Si Si O O Si O Si O O Si Si O O O Si O Si O O Si O Si O O O O Hf Hf O Hf Hf O O O O O O O O Hf O O Hf Hf O Hf O Hf Hf O O O Hf O Hf Hf O Hf O Hf O O O O Hf O Hf Hf O Hf O Hf O Hf O O O O O O O O O O O O O O O Hf Hf Hf O O Y V V O V V O O O O V O O O O O O O O Y O O O V O O", "tags": "00010000110000011110000101110100111110010010011010111110110100111001111021121221221111122221212221111121122211212212122211121112221211222121211211111111111111111111111111", "positions_angstrom": [[8.595, 2.858, 5.332], [7.49, 2.323, 7.643], [4.572, 2.184, 7.927], [4.516, 9.094, 16.295], [8.938, 7.068, 8.584], [7.246, 3.088, 6.234], [4.482, 1.883, 6.338], [7.182, 4.684, 6.516], [3.18, 4.105, 16.237], [6.006, 3.648, 9.585], [0.291, 10.341, 7.997], [3.583, 8.041, 5.88], [9.866, 8.601, 6.291], [5.073, 6.066, 6.445], [10.054, 2.414, 5.935], [1.388, 3.921, 14.32], [1.862, 8.164, 10.088], [4.49, 3.147, 9.323], [6.958, 5.164, 13.551], [5.875, 2.416, 5.654], [7.478, 7.368, 6.482], [3.532, 6.531, 6.484], [8.811, 2.454, 8.565], [2.562, 7.298, 13.59], [6.568, 6.095, 7.019], [8.611, 3.729, 9.545], [2.572, 0.101, 10.5], [4.313, 1.964, 14.076], [2.935, 6.519, 8.005], [3.17, 6.023, 14.42], [10.207, 0.818, 5.597], [3.209, 9.513, 6.468], [5.837, 1.972, 14.438], [8.983, 8.458, 11.426], [1.932, 6.641, 12.257], [3.818, 1.023, 12.836], [9.008, 1.156, 9.471], [2.65, 5.409, 5.671], [6.499, 6.269, 8.64], [3.938, 2.228, 10.525], [4.184, 0.282, 6.093], [2.167, 3.931, 6.212], [1.179, 5.698, 9.932], [8.343, 9.506, 8.109], [10.048, 2.59, 7.545], [7.689, 6.768, 9.606], [3.652, 4.547, 9.548], [9.527, 10.202, 9.007], [7.527, 5.589, 10.887], [0.786, 3.398, 5.508], [2.898, 4.46, 14.617], [2.977, 1.344, 11.465], [9.837, 9.394, 10.329], [3.873, 3.522, 13.743], [1.11, 7.003, 10.92], [2.064, 4.099, 7.846], [3.018, 9.236, 9.732], [4.4, 8.798, 10.537], [1.741, 9.798, 5.873], [7.304, 3.862, 10.509], [8.673, 8.107, 7.315], [3.147, 9.31, 8.07], [10.09, 7.232, 11.379], [3.683, 8.36, 13.103], [4.916, 8.44, 12.052], [3.262, 2.797, 5.807], [2.335, 5.307, 8.917], [5.597, 6.961, 12.062], [3.345, 1.568, 15.43], [7.02, 6.316, 12.497], [7.846, 0.129, 14.676], [0.245, 10.005, 6.407], [3.889, 2.722, 24.601], [1.883, 7.624, 20.019], [0.333, 1.319, 14.621], [1.447, 2.721, 24.662], [8.987, 0.907, 20.485], [2.597, 4.47, 24.236], [9.097, 7.97, 22.647], [0.788, 8.035, 16.387], [0.008, 6.22, 23.137], [9.138, 9.725, 24.597], [5.093, 2.685, 20.954], [4.502, 6.239, 20.91], [2.18, 4.738, 19.359], [4.891, 8.293, 18.897], [3.12, 2.147, 18.32], [9.137, 2.725, 24.6], [6.696, 2.722, 24.654], [2.596, 0.97, 24.235], [6.376, 0.973, 22.836], [7.53, 5.57, 19.674], [7.843, 4.472, 24.228], [3.807, 4.348, 20.503], [1.447, 9.719, 24.66], [0.01, 2.722, 23.131], [9.099, 0.978, 22.644], [6.508, 5.332, 18.017], [3.821, 1.01, 20.523], [7.327, 8.596, 17.708], [9.613, 5.613, 14.532], [9.311, 8.403, 15.823], [2.596, 7.969, 24.237], [4.979, 9.731, 21.018], [0.708, 6.168, 19.115], [5.258, 6.223, 23.127], [6.372, 4.473, 22.837], [7.843, 7.971, 24.229], [2.514, 2.581, 20.732], [6.405, 2.494, 19.112], [3.849, 0.973, 22.65], [10.395, 9.91, 20.931], [6.696, 6.223, 24.653], [3.889, 9.725, 24.607], [3.716, 8.088, 20.571], [3.848, 7.976, 22.65], [0.835, 9.492, 19.243], [7.846, 0.973, 24.227], [1.125, 0.971, 22.846], [0.012, 9.72, 23.13], [7.772, 0.875, 18.585], [8.924, 4.49, 20.564], [10.48, 1.062, 18.954], [5.259, 2.722, 23.128], [8.078, 6.021, 16.683], [5.308, 6.509, 16.88], [10.309, 2.73, 20.983], [1.123, 4.473, 22.85], [1.449, 6.22, 24.668], [3.892, 6.223, 24.604], [7.808, 2.706, 20.495], [6.697, 9.723, 24.655], [10.392, 7.891, 18.428], [0.761, 9.928, 17.12], [9.094, 4.478, 22.645], [3.845, 4.476, 22.647], [9.138, 6.222, 24.608], [7.05, 3.522, 17.559], [1.124, 7.966, 22.848], [6.496, 9.764, 19.216], [5.258, 9.723, 23.131], [1.052, 2.858, 19.332], [2.662, 10.027, 19.869], [6.374, 7.973, 22.838], [7.557, 3.133, 13.881], [4.26, 7.853, 17.246], [0.639, 2.505, 13.467], [9.148, 3.364, 15.866], [2.69, 2.511, 16.741], [7.493, 9.4, 13.65], [7.236, 3.003, 11.803], [6.869, 8.153, 14.972], [10.122, 4.304, 18.922], [8.805, 9.711, 12.52], [9.564, 5.046, 15.999], [6.008, 9.519, 12.691], [7.628, 8.107, 10.476], [7.685, 9.896, 20.691], [8.079, 7.523, 12.79], [0.386, 5.916, 16.871], [1.603, 2.045, 12.024], [1.51, 8.024, 14.561], [2.544, 7.532, 17.349], [9.843, 1.144, 16.634], [5.088, 4.233, 18.973], [9.686, 3.026, 12.977], [1.0, 2.594, 17.072], [7.833, 7.794, 16.301], [5.229, 0.845, 19.02], [10.303, 5.989, 20.902]]}, "structure_after_r2SCAN": {"cell_angstrom": [10.5, 10.5, 30.0], "elements": "O O O O O Si Si O O O O O O O Si O O Si O O O Si Si Si Si O O Si O O O Si O Si O O O O O O O Si O O O Si O Si O O Si Si O O Si O Si O O Si Si O O O Si O Si O O Si O Si O O O O Hf Hf O Hf Hf O O O O O O O O Hf O O Hf Hf O Hf O Hf Hf O O O Hf O Hf Hf O Hf O Hf O O O O Hf O Hf Hf O Hf O Hf O Hf O O O O O O O O O O O O O O O Hf Hf Hf O O Y V V O V V O O O O V O O O O O O O O Y O O O V O O", "tags": "00010000110000011110000101110100111110010010011010111110110100111001111021121221221111122221212221111121122211212212122211121112221211222121211211111111111111111111111111", "positions_angstrom": [[8.595, 2.858, 5.332], [7.49, 2.323, 7.643], [4.572, 2.184, 7.927], [4.478, 8.963, 15.992], [8.938, 7.068, 8.584], [7.246, 3.088, 6.234], [4.482, 1.883, 6.338], [7.182, 4.684, 6.516], [3.18, 3.959, 16.059], [5.998, 3.716, 9.516], [0.291, 10.341, 7.997], [3.583, 8.041, 5.88], [9.866, 8.601, 6.291], [5.073, 6.066, 6.445], [10.054, 2.414, 5.935], [1.421, 3.812, 14.123], [1.871, 8.15, 10.071], [4.494, 3.163, 9.299], [6.962, 5.124, 13.51], [5.875, 2.416, 5.654], [7.478, 7.368, 6.482], [3.532, 6.531, 6.484], [8.811, 2.454, 8.565], [2.614, 7.168, 13.435], [6.568, 6.095, 7.019], [8.612, 3.738, 9.53], [2.576, 0.093, 10.39], [4.34, 1.816, 13.934], [2.935, 6.519, 8.005], [3.213, 5.898, 14.275], [10.207, 0.818, 5.597], [3.209, 9.513, 6.468], [5.866, 1.784, 14.286], [9.01, 8.437, 11.407], [2.029, 6.495, 12.096], [3.8, 0.888, 12.711], [9.006, 1.156, 9.474], [2.65, 5.409, 5.671], [6.499, 6.269, 8.64], [4.009, 2.213, 10.498], [4.184, 0.282, 6.093], [2.167, 3.931, 6.212], [1.109, 5.698, 9.841], [8.343, 9.506, 8.109], [10.048, 2.59, 7.545], [7.69, 6.771, 9.598], [3.626, 4.543, 9.582], [9.527, 10.202, 9.007], [7.554, 5.586, 10.867], [0.786, 3.398, 5.508], [2.933, 4.328, 14.441], [2.999, 1.31, 11.355], [9.85, 9.383, 10.319], [3.933, 3.385, 13.599], [1.117, 6.969, 10.861], [2.064, 4.099, 7.846], [3.036, 9.205, 9.704], [4.426, 8.786, 10.503], [1.741, 9.798, 5.873], [7.286, 3.876, 10.458], [8.673, 8.107, 7.315], [3.147, 9.31, 8.07], [10.132, 7.231, 11.397], [3.716, 8.28, 13.036], [4.958, 8.413, 12.006], [3.262, 2.797, 5.807], [2.335, 5.307, 8.917], [5.632, 6.932, 12.001], [3.362, 1.412, 15.264], [7.04, 6.287, 12.469], [7.93, 0.023, 14.731], [0.245, 10.005, 6.407], [3.746, 2.547, 24.264], [1.777, 7.455, 19.731], [0.384, 1.189, 14.372], [1.305, 2.546, 24.324], [8.869, 0.737, 20.15], [2.454, 4.296, 23.898], [8.954, 7.795, 22.31], [0.728, 7.873, 16.115], [-0.134, 6.045, 22.8], [8.995, 9.551, 24.26], [4.987, 2.501, 20.599], [4.399, 6.061, 20.573], [2.087, 4.561, 19.051], [4.817, 8.104, 18.567], [3.076, 1.976, 18.112], [8.994, 2.55, 24.262], [6.553, 2.548, 24.317], [2.453, 0.795, 23.898], [6.234, 0.798, 22.499], [7.437, 5.352, 19.278], [7.7, 4.297, 23.891], [3.715, 4.166, 20.169], [1.305, 9.544, 24.323], [-0.132, 2.547, 22.794], [8.957, 0.804, 22.306], [6.41, 5.111, 17.632], [3.716, 0.843, 20.183], [7.345, 8.356, 17.504], [9.643, 5.411, 14.27], [9.254, 8.212, 15.508], [2.454, 7.794, 23.9], [4.87, 9.555, 20.682], [0.621, 5.997, 18.84], [5.116, 6.048, 22.79], [6.23, 4.298, 22.5], [7.701, 7.797, 23.892], [2.394, 2.409, 20.451], [6.297, 2.296, 18.728], [3.706, 0.798, 22.312], [10.27, 9.737, 20.602], [6.554, 6.048, 24.315], [3.747, 9.55, 24.269], [3.623, 7.911, 20.238], [3.705, 7.802, 22.313], [0.743, 9.322, 18.945], [7.703, 0.798, 23.889], [0.982, 0.797, 22.508], [-0.131, 9.545, 22.793], [7.687, 0.67, 18.263], [8.809, 4.308, 20.224], [10.386, 0.891, 18.638], [5.116, 2.547, 22.791], [8.054, 5.82, 16.384], [5.285, 6.374, 16.526], [10.175, 2.56, 20.656], [0.98, 4.298, 22.512], [1.307, 6.045, 24.33], [3.75, 6.048, 24.266], [7.69, 2.54, 20.111], [6.555, 9.548, 24.318], [10.321, 7.711, 18.111], [0.693, 9.754, 16.824], [8.951, 4.304, 22.307], [3.703, 4.302, 22.31], [8.995, 6.047, 24.271], [6.871, 3.293, 17.108], [0.982, 7.792, 22.511], [6.41, 9.579, 18.919], [5.116, 9.548, 22.794], [0.946, 2.684, 19.046], [2.57, 9.852, 19.532], [6.232, 7.799, 22.501], [7.526, 3.059, 13.8], [4.214, 7.699, 16.91], [0.618, 2.423, 13.265], [9.146, 3.192, 15.635], [2.667, 2.362, 16.535], [7.529, 9.339, 13.639], [7.162, 2.996, 11.73], [6.765, 8.055, 14.823], [10.028, 4.131, 18.596], [8.832, 9.676, 12.513], [9.577, 4.874, 15.749], [6.057, 9.482, 12.654], [7.643, 8.105, 10.471], [7.561, 9.748, 20.408], [8.104, 7.495, 12.771], [0.384, 5.749, 16.599], [1.622, 2.043, 11.846], [1.483, 7.881, 14.314], [2.502, 7.4, 17.063], [9.758, 0.934, 16.316], [5.007, 4.064, 18.638], [9.642, 2.912, 12.801], [0.975, 2.419, 16.804], [7.799, 7.598, 16.067], [5.143, 0.645, 18.682], [10.173, 5.818, 20.584]]}, "run_times": ["melt and quench of 2 cells with the learned potential PET-MAD, 64 runs (170 atoms): 2,615 to 6,395 s each on 4 vCPUs (AMD EPYC, Intel Xeon).", "r²SCAN relaxation, 128 runs (170 atoms): 99 to 728 s each on 16 vCPUs (AMD EPYC, Intel Xeon).", "HSE06 single point, 4 runs (170 atoms): 606 to 1,028 s each on 16 vCPUs (AMD EPYC, Intel Xeon)."]}